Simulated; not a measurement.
{"material": "amorphous Y₇₉Al₁₆La₅ oxide", "nominal_atomic_percent": {"Al": 6.4, "La": 2.0, "O": 60.0, "Y": 31.6}, "how_its_cells_were_made": "The learned potential PET-MAD-S 1.6 cooled 6 melts of about 100 atoms (starting temperature 3400 to 4100 K) at 74 to 240 K/ps, with its pressure corrected to DFT's, to 45% of their starting temperature, and then to 300 K in a few ps. VASP, in r²SCAN+rVV10 without spin, then relaxed each glass's atoms and volume at 0 K. Springs kept the hot anions from pairing. So fast a quench leaves more disorder than a real glass has, and the composition may really crystallise or unmix.", "cell": "Number 5 of 6. One cell's values scatter about the glass's.", "atoms_in_the_cell": {"Al": 6, "La": 2, "O": 60, "Y": 32}, "structure": {"method": "A learned potential's quench, last relaxed in r²SCAN+rVV10 by our DFT code.", "cubic_cell_side_angstrom": 11.229, "positions_angstrom": {"Al": [[7.08, 6.5, 8.32], [0.12, 4.96, 0.95], [8.38, 11.15, 4.31], [10.62, 7.93, 0.35], [5.58, 10.94, 4.25], [2.36, 6.84, 1.03]], "La": [[1.74, 2.3, 0.9], [6.59, 0.13, 7.9]], "O": [[4.71, 4.25, 8.22], [6.83, 4.41, 11.18], [3.04, 6.62, 8.85], [7.99, 7.88, 7.7], [2.39, 2.92, 5.23], [3.67, 2.98, 2.3], [9.2, 11.01, 8.09], [8.57, 10.36, 2.76], [3.69, 2.8, 10.71], [1.22, 0.74, 2.75], [3.24, 5.52, 0.29], [0.68, 4.13, 10.71], [9.2, 7.87, 1.5], [10.89, 3.27, 4.94], [6.25, 6.12, 6.83], [8.84, 10.25, 10.86], [5.69, 10.09, 10.58], [6.93, 0.84, 4.26], [10.67, 6.53, 4.49], [6.2, 1.94, 1.31], [8.26, 5.18, 8.38], [2.6, 6.73, 2.79], [2.28, 8.12, 6.5], [5.1, 7.22, 4.84], [9.78, 0.83, 4.87], [10.52, 2.97, 7.73], [6.37, 6.91, 9.84], [0.75, 0.7, 10.2], [10.57, 8.39, 7.25], [0.04, 5.76, 7.79], [6.99, 2.25, 7.08], [5.57, 10.25, 5.81], [8.81, 2.87, 10.04], [2.36, 5.65, 5.55], [2.53, 9.82, 8.83], [5.47, 10.0, 2.75], [3.14, 8.34, 0.49], [9.6, 4.83, 1.22], [3.07, 9.22, 4.12], [11.12, 9.43, 4.26], [7.97, 7.1, 4.71], [8.68, 4.64, 5.53], [2.22, 3.08, 7.94], [4.93, 8.51, 7.66], [5.13, 5.39, 2.75], [0.11, 8.67, 10.0], [3.05, 0.2, 0.65], [9.5, 6.96, 10.33], [7.69, 3.76, 3.14], [4.99, 3.86, 4.98], [0.62, 6.64, 0.75], [4.06, 0.72, 7.61], [8.38, 9.75, 5.37], [6.37, 7.73, 1.33], [1.21, 0.15, 6.47], [4.24, 0.83, 4.15], [0.84, 4.2, 2.37], [9.94, 1.5, 1.03], [6.39, 1.5, 9.59], [0.3, 9.32, 1.22]], "Y": [[5.67, 2.47, 3.39], [6.77, 3.52, 8.99], [4.17, 2.75, 6.67], [10.46, 10.28, 6.26], [1.18, 7.71, 8.31], [1.49, 7.71, 4.52], [4.05, 6.48, 6.82], [6.62, 8.33, 5.99], [0.9, 1.5, 4.73], [3.47, 9.91, 6.59], [10.14, 4.49, 9.31], [3.13, 10.81, 2.75], [9.31, 8.91, 9.12], [10.57, 10.96, 2.12], [4.87, 4.26, 0.9], [0.95, 4.17, 6.5], [1.73, 9.95, 10.87], [9.9, 4.63, 3.59], [4.62, 8.26, 9.87], [9.37, 8.27, 3.62], [7.18, 9.69, 1.06], [6.6, 5.34, 4.64], [3.04, 4.59, 3.7], [8.22, 2.96, 1.03], [9.47, 6.48, 6.51], [7.81, 6.38, 0.37], [9.76, 0.91, 10.04], [1.95, 0.93, 8.37], [4.97, 0.94, 11.06], [2.88, 4.5, 9.52], [4.69, 7.71, 2.81], [9.03, 2.64, 6.22]]}}, "density": {"method": "The volume that VASP's r²SCAN+rVV10 gave after the learned potential's quench.", "known_error": "It was 4% from the measured density (root mean square) in 45 oxide glasses and dense films.", "g_per_cm3": 4.98}, "thermal_conductivity": {"method": "Calculated by the harmonic theory of Allen and Feldman, in r²SCAN+rVV10 without spin, by our plane-wave PAW DFT code. That relaxed the cell's atoms again at its volume, to 0.003 eV/Å, and found its force constants by perturbation theory, at 500 eV and Γ. They were interpolated to 4×4×4 wavevectors, with the long-ranged forces of the Born charges. A mode's diffusivity sums its couplings to the others by the heat flux, and we gave that sum's delta function a Gaussian's standard deviation of 1 meV, which is four spacings of the lower half of the modes. The modes have Bose–Einstein statistics, and the structure is frozen at every temperature. Anharmonicity, the long free paths of sound waves, any electrons' heat and a film's interfaces are left out.", "known_error": "It usually reads low, and it failed its check on films. For about 55 bulk oxide glasses at room temperature, it gave a median 0.8 of the measured value, and 0.65 to 1.1 for eight in ten. About a quarter of those were measured as diffusivities, which we multiplied by our own heat capacities. For 19 oxide and nitride films the median was 0.8 too, but that range was 0.5 to 1.6, and it predicted the changes between one laboratory's films no better than assuming none. In–Zn and In–Ga–Zn oxides read 0.45 to 0.75, and no oxide of Hf or Zr could be checked. Other temperatures are nearly unchecked, and the cold values can be much lower still, as Si₃N₄'s was at 100 K.", "cautions": ["Some of these results are doubtful; see the notes after them."], "at_300_k_w_per_m_k": 0.9, "along_x_y_and_z_at_300_k_w_per_m_k": [0.935, 0.87, 0.894], "by_temperature_w_per_m_k": {"100 K": 0.492, "150 K": 0.664, "200 K": 0.777, "250 K": 0.85, "300 K": 0.9, "400 K": 0.958, "500 K": 0.988, "600 K": 1.01}, "notes_on_the_results": {"cautions": ["In this cell, some interpolated modes away from Γ are imaginary, and are left out."]}}, "dielectric_response": {"method": "Perturbation theory in r²SCAN+rVV10 by our DFT code, on a shifted 2×2×2 mesh, with the ions' part from the harmonic modes at Γ. One soft mode can dominate that part in a cell.", "known_error": "These weren't themselves checked against measurements. In 356 oxide cells both constants were a median 2% above those of a method in VASP, whose static constant erred by about 25% against measured oxides. That one was 1.6 to 1.8 times too high for five of nine films with much La or Zr, and only 0.4 to 0.6 of the four highest measured constants, those of Nb₂O₅, SrTa₂O₆, LaLuO₃ and a bismuth borate.", "electronic_dielectric_constant": 3.81, "static_dielectric_constant": 25.4, "mean_born_charges_e": {"Al": 2.68, "La": 3.97, "O": -2.36, "Y": 3.67}}, "notes_on_the_results": {"remarks": ["1 of the 6 melts showed Bragg peaks at first, and ended amorphous only when cooled again, faster."]}, "run_times": ["r²SCAN+rVV10 relaxation, perturbation theory with a field and Allen–Feldman sums in our DFT code (100 atoms): 521 s on 16 vCPUs (AMD EPYC)."]}